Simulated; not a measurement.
{"formula": "Ac2TcO5", "space_group": "I4/m", "property": "electric field gradients and quadrupole couplings", "method": {"name": "r²SCAN", "program": "dft", "known_error": "In our tests on 74 crystals, 83 quadrupole couplings of various elements lay typically 10% from the measured ones, and within 25% four times in five, though small ones can be far off."}, "notes": ["The gradients are for atoms at rest. Vzz is the tensor's principal value of largest size. A coupling is the size of eQVzz/h, for the isotope's tabulated quadrupole moment Q (Stone, IAEA, INDC(NDS)-0833, 2021). A site's number counts its element's sites in the structure's order.", "We haven't compared a gradient at Ac with measurement, so the known error doesn't cover it.", "The values leave out spin–orbit coupling."], "values": {"sites": {"Ac": {"Vzz_1e21_V_per_m2": -10.5, "asymmetry": 0.7}, "Tc": {"Vzz_1e21_V_per_m2": 17.6, "asymmetry": 0.0, "isotope": "99Tc", "quadrupole_coupling_size_MHz": 55.0, "highest_NQR_line_MHz": 9.17}, "O1": {"Vzz_1e21_V_per_m2": -0.184, "asymmetry": 0.0, "Vzz_axis": "along c", "isotope": "17O", "quadrupole_coupling_size_MHz": 0.114, "highest_NQR_line_MHz": 0.034}, "O2": {"Vzz_1e21_V_per_m2": 3.52, "asymmetry": 0.58, "Vzz_axis": "towards a neighbouring Tc", "isotope": "17O", "quadrupole_coupling_size_MHz": 2.18, "highest_NQR_line_MHz": 0.618}}}, "structure": {"cell": {"a": 9.183, "c": 6.141}, "sites": [["Ac", "8h", 0.1059, 0.3142, 0], ["Tc", "4e", 0, 0, 0.3209], ["O", "4d", 0, 0.5, 0.25], ["O", "16i", 0.0919, 0.818, 0.2495]], "relaxed_in": "r²SCAN", "starting_structure": "a guess, made by putting other elements into another crystal's structure, and relaxing or resizing it with learned potentials"}, "ground_state": {"method": "r²SCAN", "program": "dft", "energy_above_hull_meV_per_atom": 0, "magnetic_order": "none"}, "notes_on_the_results": {"notes": ["By Löwdin's projections, O1's p orbital along the axis of Vzz holds 1.62 electrons, and the two across it 1.62 each on average; O2's p orbital along the axis of Vzz holds 1.56 electrons, and the two across it 1.65 each on average. These counts move charge from anions to cations, so they compare only between sites with like neighbours, and to about 0.03 electron. In our tests an imbalance of under 0.2 electron followed the gradient poorly.", "The remaining notes are on the crystal's structure and ground state.", "At its size, the gap in r²SCAN is typically 20 to 40% too narrow, by our tests, and can be under half the real one."]}, "run_times": {"this_property": ["r²SCAN single point with electric field gradients (16 atoms, 160 k-points): 28 s on 4 vCPUs (Intel Xeon).", "r²SCAN single point (16 atoms, 160 k-points): 46 s on 4 vCPUs (Intel Xeon).", "Together these used 4.9 vCPU-minutes."]}}